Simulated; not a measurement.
{"formula": "YbSe2", "space_group": "P4/nmm", "property": "electron–phonon coupling and superconductivity", "method": {"name": "An attempt at harmonic phonons and their coupling to the electrons by linear response in r²SCAN, without spin–orbit coupling", "program": "dft", "known_error": "In our tests, several metals that have been made had an imaginary phonon in PBEsol, and of the 48 that didn't, three had one in r²SCAN."}, "notes": ["The run wasn't on the structure given, but on the one to which it relaxes again in r²SCAN without moments.", "The remaining notes are on the crystal's structure and ground state.", "r²SCAN binds trivalent Yb too weakly, by about 0.6 eV for each Yb atom beyond its usual error, and divalent YbCl₂ by 0.4, in our tests against measurement. It also puts Yb's filled 4f levels too high, which narrows the gap of a compound of divalent Yb or closes it.", "r²SCAN can give a metal moments that are too large, or that the real one lacks, and can choose the wrong order."], "caution": "The crystal's structure or ground state is in some doubt; see the notes after the results.", "structure": {"origin_choice": 2, "cell": {"a": 3.977, "c": 8.625}, "sites": [["Yb", "2c", 0.25, 0.25, 0.2897], ["Se", "2a", 0.75, 0.25, 0], ["Se", "2c", 0.25, 0.25, 0.6331]], "relaxed_in": "r²SCAN", "starting_structure": "a calculated one from the Materials Project"}, "values": {"electron_phonon_coupling_lambda": null, "superconducting_temperature_K": null}, "ground_state": {"method": "r²SCAN", "program": "dft", "energy_above_hull_meV_per_atom": 40, "magnetic_order": "ferromagnetic", "kind_of_order_is_decided_in_this_method": false}, "notes_on_the_results": {"notes": ["No value is given. The ground state has moments, which a run in PBEsol didn't keep, and this calculation is of the crystal without them. r²SCAN treats the f electrons of Yb as ordinary band electrons, which is wrong where they are nearly localised. Semilocal functionals put Yb's filled 4f levels too high, which makes metals of some of its compounds that are really insulators, and this may be one.", "Its phonons are real at the calculated wavevectors but come out imaginary between them, as they do in a crystal that is nearly unstable, or on a mesh that is too coarse. One such is 7.0i meV, at q = (0.38, 0, 0.04) in the reciprocal axes of the cell that is given, which may be a real instability or the interpolation's fault. There were 3 runs, in which the phonons' mesh, the k-points and the Fermi surface's mesh stood for supercells of the following widths. At 11, 34 and 90 Å, some phonons came out imaginary between the calculated wavevectors. At 14, 28 and 113 Å, a calculated phonon was imaginary, at 1.0i meV. At 16, 32 and 96 Å, some phonons came out imaginary between the calculated wavevectors. No larger mesh was tried, by our limits on a calculation's memory and time.", "The remaining notes are on the crystal's structure and ground state.", "Learned potentials relaxed some other structures of this formula and put them higher, and DFT didn't calculate them, so one may still be lower.", "A distortion to a lower symmetry strains the crystal by up to 0.4%, which is averaged out in the structure that is given.", "With an open 4f shell on Yb, the crystal may really have a gap: in our tests r²SCAN left none in NaYbS₂, to which HSE06 gave 2.2 eV.", "Spin–orbit coupling takes the ground state's density of states at the Fermi level from 1.48 to 2.84 per eV per atom. So large a change may come from a sharp peak, and is then unreliable.", "Spin–orbit coupling takes the ground state's largest spin moment from 0.53 to 0.34 μB."]}, "run_times": {"this_property": ["r²SCAN single point, 2 runs (6 atoms): 4 s (64 k-points) and 7 s (648 k-points) on 4 vCPUs (AMD EPYC).", "r²SCAN relaxation (6 atoms, 294 k-points, 5 steps): 10 s on 4 vCPUs (AMD EPYC).", "r²SCAN DFPT electron–phonon coupling with its ground state, Boltzmann resistivity and Eliashberg equations, completed despite an imaginary phonon (6 atoms, 216 k-points, 8-point q-mesh, 4,096-point fine k- and q-mesh): 50 min on 16 vCPUs (Intel Xeon).", "r²SCAN DFPT electron–phonon coupling with its ground state, Boltzmann resistivity and Eliashberg equations, stopped early after an imaginary phonon, 2 runs (6 atoms): 17 min (128 k-points, 16-point q-mesh) and 65 min (256 k-points, 32-point q-mesh) on 60 vCPUs (AMD EPYC).", "Together these used 96 vCPU-hours."]}}